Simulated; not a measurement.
{"formula": "CsHgF3", "space_group": "Pm-3m", "property": "lattice thermal conductivity", "of": {"temperature_K": 600}, "method": {"name": "the phonons' Boltzmann equation with three-phonon, four-phonon and isotope scattering, and wave-like tunnelling between branches, on forces from r²SCAN", "program": "The DFT code, phono3py 4.13 and FourPhonon 1.3, with our own scripts for the force constants", "known_error": "In our tests near 300 K, some in PBEsol, crystals that were too anharmonic for this method or had imaginary modes came out at 0.3 to 4 times the measured value."}, "notes": ["Wavevectors q are in the reciprocal axes of the conventional cell.", "The values leave out spin–orbit coupling.", "The remaining notes are on the crystal's structure and ground state.", "The gap of a halide in r²SCAN is typically 25 to 35% too narrow, by our tests.", "With spin–orbit coupling a gap in r²SCAN is usually too narrow, so it needn't be nearer the real one than the gap without."], "caution": "Some of these results are doubtful; see the notes after them.", "structure": {"cell": {"a": 4.586}, "sites": [["Cs", "1a", 0, 0, 0], ["Hg", "1b", 0.5, 0.5, 0.5], ["F", "3c", 0, 0.5, 0.5]], "relaxed_in": "r²SCAN", "starting_structure": "a measured one from the Crystallography Open Database"}, "values": {"conductivity_W_per_m_K": null}, "ground_state": {"method": "r²SCAN", "program": "dft", "energy_above_hull_meV_per_atom": 0, "magnetic_order": "none"}, "notes_on_the_results": {"notes": ["The conductivity isn't settled, since in displacements as large as thermal motion's at 600 K the cubic forces are 43.0% of the harmonic ones, and we trust force constants of the lattice at rest only up to 30%. The fitted force constants give no imaginary phonon.", "Its phonons' widths are on average 65.1% of their frequencies, counting none as over 100%, where we trust this perturbation theory only up to 8%. Without four-phonon scattering, whose calculated rates are unsure once they are so high, the mean width would be 24.0%. The solution itself came to 0.50 W/(m K), as a mean over directions. That and the figures below may be far off, and count as no values. In our tests, crystals that were too anharmonic mostly came out at 0.4 to 0.9 times their measured conductivities, but CuI at 4 times. The force constants were fitted to the forces in 74 randomly displaced supercells, with Born charges found by perturbation theory with r²SCAN.", "The heat capacity is 2.12 MJ/(m³ K). In displacements as large as classical thermal motion's, the cubic forces are 43% of the harmonic ones. The strongest bonds set that figure, which says little of a loosely held atom. Over all the modes, most of which carry little heat, the phonons' widths are on average 65.1% of their frequencies, and would be 24.0% without four-phonon scattering. Four-phonon collisions make 36% of the scattering of those that carry the heat.", "Half of the heat is carried by phonons below 81 cm⁻¹, and nine tenths below 295, in a spectrum that reaches 442. Half is carried by free paths of over 0.30 nm, in modes that hold 9.7% of the heat capacity. Half is carried by phonons that are faster than 2.7 km/s, and half by those that live longer than 0.12 ps. These medians follow whichever modes still carry the heat, so more scattering can raise them.", "By frequency, in steps of 50 cm⁻¹ from zero, the shares of the heat are 41, 13, 6, 8, 12, 11 and 7%, with 3% above 350. By branch, counted from the lowest at each wavevector, the first 6 carry 16, 15, 14, 3, 3 and 2%, and the other 9 together 49%.", "These are the 8 modes with the largest shares of the heat on this mesh of 2,197 wavevectors, each with its number of equivalent wavevectors, its frequency, speed and lifetime, and their joint share: branch 3 at q = (1/13, 0, 0), ×6, 21 cm⁻¹, 3.6 km/s, 3.2 ps, 3.5%; branch 3 at q = (1/13, 1/13, 0), ×12, 27 cm⁻¹, 3.3 km/s, 2.0 ps, 3.3%; branch 2 at q = (1/13, 1/13, 0), ×12, 16 cm⁻¹, 1.9 km/s, 3.7 ps, 2.0%; branch 1 at q = (1/13, 0, 0), ×6, 8 cm⁻¹, 1.5 km/s, 9.0 ps, 1.6%; branch 2 at q = (1/13, 0, 0), ×6, 8 cm⁻¹, 1.5 km/s, 9.0 ps, 1.6%; branch 2 at q = (2/13, 1/13, 0), ×24, 22 cm⁻¹, 1.9 km/s, 2.0 ps, 1.6%; branch 3 at q = (2/13, 1/13, 0), ×24, 42 cm⁻¹, 2.8 km/s, 0.82 ps, 1.5%; branch 1 at q = (1/13, 1/13, 0), ×12, 12 cm⁻¹, 1.4 km/s, 4.8 ps, 1.5%. The modes nearest Γ also stand for the longer waves that the mesh misses, so their shares, and those of the lowest frequencies, depend on the mesh. The four-phonon rates are sampled at random, so the lifetime and share of a mode that is scattered mostly that way can be far off.", "It would be 49% higher without four-phonon scattering, the same with one isotope of each element, and 1% higher by relaxation times. Tunnelling between modes gives 50% of it, or 0.25 W/(m K), which is left out of the shares of the heat above. Our own correction for the longest sound waves, which phono3py's mesh samples poorly, gives 3% of the conductivity. In grains of 100 nm, whose walls scatter every phonon, it is 0.50 W/(m K), or 100% as much. Of the heat in those grains, tunnelling aside, half is carried below 87 cm⁻¹ and nine tenths below 295, and the lowest three branches carry 43%. Tunnelling isn't calculated again for the mean values without four-phonon scattering, with one isotope of each element and in grains, but is held at 0.25 W/(m K).", "By the fitted force constants, the lowest optical mode at Γ is 64 cm⁻¹, with 64% of its kinetic energy on Cs and 33% on Hg; and the lowest mode of the waves that double the cell, at X, is 44 cm⁻¹, moving the atoms mostly across the wavevector, with 87% of its kinetic energy on Hg and 13% on F.", "At 600 K its phonons are strongly damped. Heat then also shifts their frequencies, which is left out, and can change the value by a third or more.", "A separate calculation of its harmonic spectrum, by frozen waves, found no imaginary mode at its own wavevectors."]}, "run_times": {"this_property": ["Drawing of randomly displaced supercells: 1 s on 4 vCPUs (AMD EPYC).", "r²SCAN single point, 70 runs: from 7 s (20 atoms, 2×2×2 k-mesh) to 38 s (30 atoms, 16 k-points) on 4 vCPUs (AMD EPYC), summing to 25 min.", "r²SCAN single point, 8 runs (30 atoms): from 9 s to 16 s (both of those: 24 k-points) on 16 vCPUs (AMD EPYC), summing to 1.7 min.", "r²SCAN DFPT permittivity and Born charges with their ground state (5 atoms, 5×5×5 k-mesh, further k-points of its own for the field's response): 15 s on 4 vCPUs (AMD EPYC).", "phono3py and FourPhonon, phonon Boltzmann transport with three-phonon scattering and randomly sampled four-phonon processes, after a fit of force constants to given forces (5 atoms, 2,197 three-phonon q-points): 71 s on 16 vCPUs (Intel Xeon).", "Together these used 2.5 vCPU-hours."]}}